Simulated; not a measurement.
{"formula": "Mg4Cu2In3", "space_group": "C2/m", "property": "Bader charges", "method": {"name": "r²SCAN, with Bader's analysis of the density", "program": "our DFT code", "known_error": "In our tests on over 100 crystals, our DFT code's and VASP's mean charges of an element differed by 0.01 e in the median, and by about 0.3 e at most, in perchlorates, where our DFT code's match a calculation with all the electrons."}, "notes": ["Sites are numbered by element in the order of the structure's list, and are given only where an element's atoms differ by 0.05 e or more.", "A Bader charge is not an oxidation state: in a salt it's usually smaller, and in an alloy it also counts how the atoms share the space.", "Our own script averages the atoms' charges, and gives any maximum of the density on a bond between two like atoms of a non-metal or metalloid to those atoms.", "Electrons between the atoms, as in an electride, count as an atom's unless the density has a maximum there."], "values": {"mean_charges_e": {"Mg": 1.46, "Cu": -1.34, "In": -1.05}, "charges_of_unlike_sites_e": {"In1": -0.56, "In2": -1.29}, "mean_basin_volumes_Å3": {"Mg": 7.7, "Cu": 25.0, "In": 33.2}}, "structure": {"cell": {"a": 14.016, "b": 4.438, "c": 5.806, "beta": 93.43}, "sites": [["Mg", "4i", 0.2131, 0, 0.1539], ["Mg", "4i", 0.4143, 0, 0.65], ["Cu", "4i", 0.4062, 0, 0.1269], ["In", "2a", 0, 0, 0], ["In", "4i", 0.1563, 0, 0.6477]], "relaxed_in": "r²SCAN", "starting_structure": "a calculated one from the Alexandria database"}, "ground_state": {"method": "r²SCAN", "program": "our DFT code", "energy_above_hull_meV_per_atom": 52, "magnetic_order": "none"}, "run_times": {"this_property": ["Our DFT code, r²SCAN single point with Bader charges (9 atoms, 540 k-points): 18 s on 16 vCPUs (AMD EPYC)."]}}